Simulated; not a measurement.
{"formula": "BaAgRhF6", "space_group": "P312", "property": "electric field gradients and quadrupole couplings", "method": {"name": "r²SCAN", "program": "dft", "known_error": "In our tests on 74 crystals, 83 quadrupole couplings of various elements lay typically 10% from the measured ones, and within 25% four times in five, though small ones can be far off."}, "notes": ["The gradients are for atoms at rest. Vzz is the tensor's principal value of largest size. A coupling is the size of eQVzz/h, for the isotope's tabulated quadrupole moment Q (Stone, IAEA, INDC(NDS)-0833, 2021).", "The remaining notes are on the crystal's structure and ground state.", "r²SCAN puts Cu's and Ag's filled d levels too high, so such a compound's gap is typically 1 to 2 eV too narrow, and can close."], "structure": {"cell": {"a": 5.883, "c": 5.257}, "sites": [["Ag", "1a", 0, 0, 0], ["Ba", "1d", "1/3", "2/3", 0.5], ["Rh", "1e", "2/3", "1/3", 0], ["F", "6l", 0.389, 0.0548, 0.7859]], "relaxed_in": "r²SCAN", "starting_structure": "a calculated one from the Alexandria database"}, "values": {"sites": {"Ag": {"Vzz_1e21_V_per_m2": 5.3, "asymmetry": 0.0}, "Ba": {"Vzz_1e21_V_per_m2": -0.5, "asymmetry": 0.0, "Vzz_axis": "along c", "isotope": "137Ba", "quadrupole_coupling_size_MHz": 2.87, "highest_NQR_line_MHz": 1.44}, "Rh": {"Vzz_1e21_V_per_m2": -0.86, "asymmetry": 0.0}, "F": {"Vzz_1e21_V_per_m2": 13.2, "asymmetry": 0.32}}}, "ground_state": {"method": "r²SCAN", "program": "dft", "energy_above_hull_meV_per_atom": 59, "magnetic_order": "none"}, "run_times": {"this_property": ["r²SCAN single point with electric field gradients (9 atoms, 7×7×7 k-mesh): 9 s on 4 vCPUs (AMD EPYC)."]}}